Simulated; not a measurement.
{"title": "On α-AlF₃(01-12) with one added AlF₃ unit, SiI(CH₃)₃ hands one I to one Al atom, and leaves with one of the surface's halogen atoms", "sort": "barrier of a ligand exchange", "process": "A model of a step in thermal atomic layer etching. Materials and reagents are varied systematically, so this pair needn't be a known or workable etch.", "equation": "F* + SiI(CH₃)₃ → I* + SiF(CH₃)₃", "notation": "A star marks what is bound to the surface. Each gas is the one written molecule, though some would condense or form dimers, as those of Al and Ga do strongly.", "surface": "α-AlF₃(01-12) with one added AlF₃ unit. The reacting atom is the added Al. It starts with 5 F as neighbours, of which 1 F is terminal. Only paths that hand the ligand to that atom were searched.", "series": [{"series": "On fluorides and fluorinated surfaces, SiI(CH₃)₃ hands one I to a metal atom, and leaves with one of the surface's halogen atoms", "what_changes": "the surface", "here": "α-AlF₃(01-12) with one added AlF₃ unit"}, {"series": "On surfaces of AlF₃, SiI(CH₃)₃ hands one I to a metal atom, and leaves with one of the surface's halogen atoms", "what_changes": "the face or the site", "here": "α-AlF₃(01-12) with one added AlF₃ unit"}, {"series": "On α-AlF₃(01-12) with one added AlF₃ unit, a reagent hands one I to one Al atom, and leaves with one of the surface's halogen atoms", "what_changes": "the reagent", "here": "SiI(CH₃)₃"}, {"series": "On α-AlF₃(01-12) with one added AlF₃ unit, Si(CH₃)₃L hands one L to one Al atom, and leaves with one of the surface's halogen atoms", "what_changes": "the ligand L", "here": "I"}], "method": {"slab": "The slab was cut from the crystal, at r²SCAN+rVV10's lattice, as a stoichiometric and nonpolar one whose ending the learned potential PET-MAD chose. Both its sides were relaxed in r²SCAN+rVV10 before its lowest atoms were held. One formula unit was then put on top, in the lowest place that the potential found, as a model of a rough surface. For this record DFT relaxed all but the 56 held atoms of the slab's 196 (Al₄₉F₁₄₇), in a periodic cell of 13.87 by 13.87 Å at 88° (1.92 nm²) that is 30 Å high.", "dft": "Plane-wave PAW DFT, with a cutoff of 570 eV (around which the plane waves fade out), the Γ point alone, Gaussian smearing of 0.02 eV and a dipole correction. Each gas is one molecule in a box, at the same cutoff. Structures were converged on r²SCAN+rVV10's own forces, to 0.03 eV/Å unless a doubt says otherwise, by our optimiser, in which a learned potential only chooses the next point. Each energy is then a single point with a search for lower electronic states, magnetic ones included. The values in HSE06-D3(BJ), rev-vdW-DF2, RPBE and ωB97M-V are such single points on r²SCAN+rVV10's structures, and not those methods' own minima or saddles. RPBE has no dispersion term, so can put a state that dispersion binds, as it does a large adsorbed molecule, far too high.", "search": "Paths were searched with the potential PET-MAD (PET-MAD-S 1.6, learned from r²SCAN without spin), with D3(BJ) added. From 15 choices of reacting atoms it relaxed 205 poses with the bonds half made, tried to climb from 37 of them to saddles, and drove the bonds from 20 other starts, and found 38 paths, repeats included. The choices were of these sorts: Si goes to a terminal F of the same Al atom; Si goes to a bridging F of the same Al atom; Si goes to a bridging F that isn't bonded to that Al atom. 6 of the lowest paths were then tried in the DFT run that gave the path that was first chosen. Each saddle has a negative curvature in DFT, and was followed down on both sides. A lower path, or another reaction altogether, may exist. Any barrier between the gas and the path's start wasn't searched for in DFT. Where a path's products lie above its saddle, it was ranked mostly by their energy in the potential. The potential also searched for deeper bound states, from about 30 starts in which the ligand had already passed. In r²SCAN+rVV10, none had a rise to the products over 0.1 eV above the path's largest.", "zero_point_terms": "They are harmonic, from the vibrations of 17 atoms at and around the reacting bonds, with all the others held. None is given for a value whose free molecule isn't wholly among those atoms.", "warnings": "The optimiser's points go through the program's interface for dynamics, which can warn of a trajectory's energy whenever the search jumps to an unrelated structure. A real change of electronic state at a given structure shows against its single point, and is then listed as a doubt."}, "known_errors": ["This sort missed our check against the temperatures at which chlorosilanes begin to exchange Cl for F on fluoride powders, which tests only an order. Over 14 cases, the path's highest point over the free reagent in r²SCAN+rVV10 put 16 of 22 like pairs (73%) in the measured order, where the mark was 75% and chance gives 50%. No other reagent or sort of surface was tested. Si(CH₃)₄, which doesn't react, lay above SiCl₄ on 5 of the 5 fluorides that have both values, where the mark was 5 of 6. No single step's measured barrier was found.", "A search with twice the effort and another seed led DFT to a highest saddle or a product over 0.1 eV lower in 8 of 28 repeated cases (by up to 1.19 eV), and to another sort of outcome in 3. On bare oxides alone, it found a lower one in 4 of 7. A finer k-mesh changed 14 cases' energies by 0.003 eV on average (0.4% of their mean size), and by at most 0.01.", "Molecules and crystals passed our check of the changes between like cases, against measured or tabulated enthalpies, which include the vibrations that these energies lack. r²SCAN+rVV10's mean errors, with their shares of the enthalpies' mean size, were 0.17 eV (5%) for 19 sublimations of halides, 0.10 eV (9%) for 13 gaseous dimers and adducts, 0.31 eV (33%) for 9 gas reactions that each exchange two to four F for Cl (half of it from InF₃ alone) and 0.33 eV (35%) for 4 reactions that form gaseous acetylacetonates. In the first two groups its values mostly lie above the enthalpies. On r²SCAN+rVV10's structures the four shares were 4, 8, 50 and 52% in HSE06-D3(BJ); 11, 10, 39 and 46% in rev-vdW-DF2; 43, 42, 41 and 53% in RPBE; 4, 5, 35 and 24% in ωB97M-V.", "Energies are electronic ones, extrapolated to no smearing, with no zero-point, thermal or entropy terms and no spin–orbit coupling. They hold for this slab and coverage, and the slab's size wasn't varied for this case."], "doubts": ["Some of these results are doubtful; see the notes after them."], "reacting_bonds": {"site_and_mechanism": "Si goes to a bridging F of the same Al atom", "bonds_to_form": ["I198–Al193", "Si197–F183"], "bonds_to_break": ["Si197–I198"], "bonds_free_to_break_or_stay": ["F183–Al45", "F183–Al193"]}, "outcome": "Two saddles were found on the path. ", "values": [{"quantity": "barrier", "definition": "The energy of saddle 1 less that of the adsorbed complex. It's the path's largest rise from a minimum to a later saddle. The path itself starts 0.97 eV above the latter, and no barrier between those two was calculated. Each method takes its own largest such value, among the sound states that it calculated, so in RPBE it's from the adsorbed complex to saddle 2.", "eV": {"r²SCAN+rVV10": 1.6, "HSE06-D3(BJ)": 1.65, "rev-vdW-DF2": 1.46, "RPBE": 1.71, "ωB97M-V": 1.57}, "agreement": "The slab's 4 methods with dispersion span 0.19 eV, or 12% of r²SCAN+rVV10's value.", "zero_point_term_to_add_eV": {"r²SCAN+rVV10": -0.05}}, {"quantity": "saddle's energy from the gas", "definition": "The energy of saddle 1 less that of the reactants apart. It's negative where the saddle lies below the gas's level. Each method takes its own largest such value, among the sound states that it calculated, so in RPBE it's from the reactants apart to saddle 2.", "eV": {"r²SCAN+rVV10": 0.59, "HSE06-D3(BJ)": 0.59, "rev-vdW-DF2": 0.59, "RPBE": 1.74, "ωB97M-V": 0.56}, "agreement": "The slab's 4 methods with dispersion agree on the sign, and span 0.03 eV, or 5% of r²SCAN+rVV10's value. RPBE, without dispersion, has the same sign as r²SCAN+rVV10."}, {"quantity": "reverse barrier", "definition": "The energy of saddle 1 less that of the path's end. It's the largest such rise on the way back from the path's end. Each method takes its own largest such value, among the sound states that it calculated, so in RPBE it's from the path's end to saddle 2.", "eV": {"r²SCAN+rVV10": 1.57, "HSE06-D3(BJ)": 1.57, "rev-vdW-DF2": 1.46, "RPBE": 1.76, "ωB97M-V": 1.6}, "agreement": "The slab's 4 methods with dispersion span 0.14 eV, or 9% of r²SCAN+rVV10's value.", "zero_point_term_to_add_eV": {"r²SCAN+rVV10": -0.02}}, {"quantity": "largest rise", "definition": "Each method's own largest rise from one state to a later one, between the reactants and the products, among the states that it calculated. In r²SCAN+rVV10 it's from the adsorbed complex to saddle 1.", "eV": {"r²SCAN+rVV10": 1.6, "HSE06-D3(BJ)": 1.65, "rev-vdW-DF2": 1.46, "RPBE": 1.74, "ωB97M-V": 1.57}, "agreement": "The slab's 4 methods with dispersion span 0.19 eV, or 12% of r²SCAN+rVV10's value.", "zero_point_term_to_add_eV": {"r²SCAN+rVV10": -0.05}}, {"quantity": "adsorption energy", "definition": "The energy of the adsorbed complex less that of the reactants apart. It's negative where the gas binds, before it reacts. Only places near the reacting sites were searched.", "eV": {"r²SCAN+rVV10": -1.01, "HSE06-D3(BJ)": -1.05, "rev-vdW-DF2": -0.87, "RPBE": 0.03, "ωB97M-V": -1.01}, "agreement": "The slab's 4 methods with dispersion agree on the sign, and span 0.18 eV, or 18% of r²SCAN+rVV10's value."}, {"quantity": "reaction energy", "definition": "The energy of the products apart less that of the reactants apart. It's negative where the step releases energy. The surface after was relaxed from this path's end, and may not be in its lowest form.", "eV": {"r²SCAN+rVV10": 0.53, "HSE06-D3(BJ)": 0.43, "rev-vdW-DF2": 0.42, "RPBE": 0.43, "ωB97M-V": 0.46}, "agreement": "The slab's 4 methods with dispersion agree on the sign, and span 0.11 eV, or 21% of r²SCAN+rVV10's value. RPBE, without dispersion, has the same sign as r²SCAN+rVV10."}, {"quantity": "reaction energy before anything leaves", "definition": "The energy of the path's end less that of the reactants apart.", "eV": {"r²SCAN+rVV10": -0.99, "HSE06-D3(BJ)": -0.98, "rev-vdW-DF2": -0.87, "RPBE": -0.02, "ωB97M-V": -1.04}, "agreement": "The slab's 4 methods with dispersion agree on the sign, and span 0.17 eV, or 17% of r²SCAN+rVV10's value."}, {"quantity": "desorption energy of what leaves", "definition": "The energy of the products apart less that of the path's end. It includes the surface's relaxation afterwards, and no barrier to it was searched for.", "eV": {"r²SCAN+rVV10": 1.51, "HSE06-D3(BJ)": 1.41, "rev-vdW-DF2": 1.29, "RPBE": 0.45, "ωB97M-V": 1.5}, "agreement": "The slab's 4 methods with dispersion agree on the sign, and span 0.22 eV, or 15% of r²SCAN+rVV10's value. RPBE, without dispersion, has the same sign as r²SCAN+rVV10."}, {"quantity": "reaction energy once the surface has settled", "definition": "The same equation's energy, with the surface after in the lowest form that a separate search found for the ligand on that atom. It was relaxed by DFT, at a cutoff of 570 eV throughout, and no path to it was calculated. This record's doubts don't cover that form.", "eV": {"r²SCAN+rVV10": -0.03, "rev-vdW-DF2": 0.0, "RPBE": 0.01, "HSE06-D3(BJ)": -0.04, "ωB97M-V": -0.06}, "agreement": "The slab's 4 methods with dispersion span 0.06 eV."}], "rate_constants": {"about": "log₁₀ of rates in s⁻¹ over one saddle at one site, by harmonic transition-state theory. Each takes its method's energies, and r²SCAN+rVV10's quantum vibrations of the atoms that the zero-point terms cover, with those under 50 cm⁻¹ raised to that. The spread is that of the methods with dispersion. It isn't the whole error, since tunnelling, other paths, anharmonic motion and the other atoms' entropy are left out. None is given where a barrier is too low for the theory, or from a molecule that the method binds by under 3kT. They haven't been checked against measurements, and aren't rates of growth or etching.", "tables": [{"of": "From the adsorbed complex over saddle 1. The molecule can desorb instead, so this doesn't rank gases by how readily they react.", "rates": [{"celsius": 150, "log10_per_second": {"r²SCAN+rVV10": -5.4, "HSE06-D3(BJ)": -5.9, "rev-vdW-DF2": -3.7, "RPBE": null, "ωB97M-V": -5.0}, "spread_in_decades": 2.2}, {"celsius": 250, "log10_per_second": {"r²SCAN+rVV10": -1.8, "HSE06-D3(BJ)": -2.2, "rev-vdW-DF2": -0.4, "RPBE": null, "ωB97M-V": -1.5}, "spread_in_decades": 1.8}, {"celsius": 350, "log10_per_second": {"r²SCAN+rVV10": 0.7, "HSE06-D3(BJ)": 0.3, "rev-vdW-DF2": 1.8, "RPBE": null, "ωB97M-V": 0.9}, "spread_in_decades": 1.5}]}, {"of": "Backwards from the path's end over saddle 1. The molecule can desorb instead, so this doesn't rank gases by how readily they react. In RPBE another of the path's rises is larger, so there the step can be slower than this.", "rates": [{"celsius": 150, "log10_per_second": {"r²SCAN+rVV10": -6.1, "HSE06-D3(BJ)": -6.2, "rev-vdW-DF2": -4.8, "RPBE": -6.0, "ωB97M-V": -6.4}, "spread_in_decades": 1.6}, {"celsius": 250, "log10_per_second": {"r²SCAN+rVV10": -2.6, "HSE06-D3(BJ)": -2.6, "rev-vdW-DF2": -1.5, "RPBE": -2.4, "ωB97M-V": -2.8}, "spread_in_decades": 1.3}, {"celsius": 350, "log10_per_second": {"r²SCAN+rVV10": -0.1, "HSE06-D3(BJ)": -0.2, "rev-vdW-DF2": 0.8, "RPBE": 0.0, "ωB97M-V": -0.4}, "spread_in_decades": 1.2}]}]}, "states": {"about": "All of these are r²SCAN+rVV10's, unless a key names another method. An atom's number is its place in the cell, and a bonded neighbour is any atom within about 1.3 times the sum of the covalent radii, which at a saddle can be a mere contact. Energies count from the surface before the step, with any arriving gas far away. An imaginary wavenumber is from DFT's curvature along a direction that the optimiser's model gave, so its size is a lower limit. A slab's gap and edges are those of the whole thin slab at its k-points, surface states and underside included, so they aren't the material's own. Where a molecule has no bound empty level, its LUMO is a state of its box. The dipole is the whole cell's, and is positive where its positive end is on top.", "in_order": [{"state": "the surface before the step", "is": "a minimum", "lengths_Å": {"F183–Al45": 1.8, "F183–Al193": 1.85}, "bonded_neighbours_Å": {"Al45": "F170 1.75, F174 1.78, F169 1.80, F183 1.80, F175 1.82, F100 1.83", "F183": "Al45 1.80, Al193 1.85", "Al193": "F195 1.63, F181 1.83, F196 1.84, F194 1.84, F183 1.85"}, "bader_charges_e": {"Al45": 2.66, "F183": -0.89, "Al193": 2.64}, "gap_eV": {"r²SCAN+rVV10": 6.67, "HSE06-D3(BJ)": 8.11}, "band_edges_from_the_vacuum_eV": {"r²SCAN+rVV10": {"highest_filled": -9.94, "lowest_empty": -3.27}, "HSE06-D3(BJ)": {"highest_filled": -11.13, "lowest_empty": -3.02}}, "dipole_e_Å": 0.18}, {"state": "the arriving gas", "is": "a molecule of SiC₃H₉I", "lengths_Å": {"Si197–I198": 2.48}, "bonded_neighbours_Å": {"Si197": "C203 1.86, C207 1.86, C199 1.86, I198 2.48", "I198": "Si197 2.48"}, "bader_charges_e": {"Si197": 2.79, "I198": -0.67}, "homo_lumo_gap_eV": {"r²SCAN+rVV10": 6.0, "HSE06-D3(BJ)": 6.22}}, {"state": "the adsorbed complex", "is": "a minimum off the path, the lowest that was found with the gas whole, which may lie at another site", "energy_eV": -1.01, "lengths_Å": {"Si197–I198": 2.55, "I198–Al44": 2.89, "I198–F182": 3.03}, "bonded_neighbours_Å": {"Al44": "F172 1.76, F97 1.78, F171 1.78, F173 1.80, F175 1.81, I198 2.89", "F182": "Al46 1.67", "Si197": "C203 1.85, C207 1.86, C199 1.86, I198 2.55", "I198": "Si197 2.55, Al44 2.89"}, "bader_charges_e": {"Al44": 2.63, "F182": -0.88, "Si197": 2.78, "I198": -0.59, "sum over the atoms from the gas": 0.13}, "gap_eV": {"r²SCAN+rVV10": 4.98, "HSE06-D3(BJ)": 5.69}, "dipole_e_Å": 1.15, "other_bonds_since_the_reactants": "Al44–I198 formed"}, {"state": "the path's start", "is": "a minimum", "energy_eV": -0.04, "lengths_Å": {"I198–Al193": 2.92, "Si197–F183": 3.88, "Si197–I198": 2.54, "F183–Al45": 1.67, "F183–Al193": 4.02}, "other_bonds_since_the_reactants": "Al47–F194 parted"}, {"state": "saddle 1", "is": "a saddle", "energy_eV": 0.59, "lengths_Å": {"I198–Al193": 2.77, "Si197–F183": 2.17, "Si197–I198": 2.81, "F183–Al45": 1.72, "F183–Al193": 3.82}, "angles_deg": {"Si197–I198–Al193": 100, "F183–Al193–I198": 51, "I198–Si197–F183": 73, "Al45–F183–Si197": 153, "Al193–F183–Si197": 86}, "imaginary_wavenumber_per_cm": 93, "bonded_neighbours_Å": {"Al45": "F183 1.72, F174 1.77, F100 1.82, F170 1.83, F169 1.84, F175 1.84", "F183": "Al45 1.72, Si197 2.17", "Al193": "F195 1.64, F194 1.69, F196 1.82, F181 1.89, I198 2.77", "Si197": "C199 1.85, C207 1.86, C203 1.90, F183 2.17, I198 2.81", "I198": "Al193 2.77, Si197 2.81"}, "bader_charges_e": {"Al45": 2.66, "F183": -0.9, "Al193": 2.6, "Si197": 2.76, "I198": -0.57}, "gap_eV": {"r²SCAN+rVV10": 3.95, "HSE06-D3(BJ)": 4.66}, "dipole_e_Å": 0.48, "other_bonds_since_the_reactants": "Al47–F194 parted"}, {"state": "intermediate 1", "is": "a minimum", "energy_eV": 0.18, "lengths_Å": {"I198–Al193": 2.62, "Si197–F183": 1.75, "Si197–I198": 3.94, "F183–Al45": 1.83, "F183–Al193": 3.81}, "other_bonds_since_the_reactants": "Al47–F194 parted"}, {"state": "saddle 2", "is": "a saddle", "energy_eV": 0.46, "lengths_Å": {"I198–Al193": 2.61, "Si197–F183": 1.75, "Si197–I198": 3.54, "F183–Al45": 1.84, "F183–Al193": 3.74}, "angles_deg": {"Si197–I198–Al193": 92, "F183–Al193–I198": 58, "I198–Si197–F183": 65, "Al45–F183–Si197": 157, "Al193–F183–Si197": 103}, "imaginary_wavenumber_per_cm": 83, "bonded_neighbours_Å": {"Al45": "F174 1.76, F170 1.76, F175 1.80, F100 1.81, F169 1.81, F183 1.84", "F183": "Si197 1.75, Al45 1.84", "Al193": "F195 1.65, F194 1.79, F181 1.85, F196 1.94, I198 2.61", "Si197": "F183 1.75, C207 1.84, C199 1.84, C203 1.86", "I198": "Al193 2.61"}, "bader_charges_e": {"Al45": 2.67, "F183": -0.92, "Al193": 2.57, "Si197": 3.0, "I198": -0.72}, "gap_eV": {"r²SCAN+rVV10": 3.49, "HSE06-D3(BJ)": 4.2}, "dipole_e_Å": 0.46, "other_bonds_since_the_reactants": "Al47–F194 parted"}, {"state": "the path's end", "is": "a minimum", "energy_eV": -0.99, "lengths_Å": {"I198–Al193": 2.46, "Si197–F183": 1.74, "Si197–I198": 4.64, "F183–Al45": 1.85, "F183–Al193": 4.9}, "bonded_neighbours_Å": {"Al45": "F174 1.75, F170 1.78, F169 1.80, F100 1.83, F175 1.83, F183 1.85", "F183": "Si197 1.74, Al45 1.85", "Al193": "F195 1.64, F194 1.75, F181 1.78, I198 2.46", "Si197": "F183 1.74, C199 1.83, C207 1.84, C203 1.85", "I198": "Al193 2.46"}, "bader_charges_e": {"Al45": 2.67, "F183": -0.9, "Al193": 2.54, "Si197": 3.02, "I198": -0.74}, "gap_eV": {"r²SCAN+rVV10": 4.93, "HSE06-D3(BJ)": 5.64}, "dipole_e_Å": 1.16, "other_bonds_since_the_reactants": "Al193–F196 parted"}, {"state": "the surface after the step", "is": "a minimum", "lengths_Å": {"I198–Al193": 2.58}, "bonded_neighbours_Å": {"Al45": "F174 1.74, F170 1.77, F169 1.79, F175 1.82, F100 1.82, I198 2.85", "Al193": "F195 1.62, F194 1.75, F181 1.75, I198 2.58", "I198": "Al193 2.58, Al45 2.85"}, "bader_charges_e": {"Al45": 2.63, "Al193": 2.55, "I198": -0.69}, "gap_eV": {"r²SCAN+rVV10": 5.51, "HSE06-D3(BJ)": 6.24}, "band_edges_from_the_vacuum_eV": {"r²SCAN+rVV10": {"highest_filled": -8.57, "lowest_empty": -3.05}, "HSE06-D3(BJ)": {"highest_filled": -9.07, "lowest_empty": -2.84}}, "dipole_e_Å": 0.47, "other_bonds_since_the_reactants": "Al45–I198 formed, and Al193–F196 parted"}, {"state": "the leaving gas", "is": "a molecule of SiC₃H₉F", "lengths_Å": {"Si197–F183": 1.61}, "bonded_neighbours_Å": {"F183": "Si197 1.61", "Si197": "F183 1.61, C207 1.86, C199 1.86, C203 1.86"}, "bader_charges_e": {"F183": -0.88, "Si197": 3.06}, "homo_lumo_gap_eV": {"r²SCAN+rVV10": 7.3, "HSE06-D3(BJ)": 7.62}}]}, "structures": {"about": "Positions in Å of the reacting groups and the atoms that hold them, with the vacuum along +z. The minima and saddles are r²SCAN+rVV10's. The slab is periodic in its plane, so two bonded atoms may be printed a cell apart.", "the path's start": "Al45 0.52 3.88 14.85; F100 -1.23 4.13 14.32; F169 0.77 3.46 13.04; F170 0.17 2.09 15.07; F174 2.27 3.54 15.01; F175 0.93 5.63 14.35; F181 3.85 0.83 16.51; F183 0.15 4.35 16.41; Al193 3.38 2.27 17.59; F194 1.76 1.93 17.35; F195 4.23 1.82 18.92; F196 4.25 3.33 16.45; Si197 0.71 3.85 20.21; I198 2.60 4.80 18.80; C199 0.22 5.29 21.28; H200 -0.58 4.98 21.97; H201 1.05 5.67 21.87; H202 -0.18 6.10 20.67; C203 -0.68 3.31 19.12; H204 -0.35 2.56 18.41; H205 -1.46 2.87 19.76; H206 -1.10 4.15 18.57; C207 1.49 2.46 21.16; H208 2.33 2.79 21.76; H209 0.74 2.02 21.83; H210 1.84 1.67 20.49", "saddle 1": "Al45 0.53 3.88 14.79; F100 -1.21 4.16 14.35; F169 0.78 3.47 13.01; F170 0.15 2.12 15.03; F174 2.26 3.54 14.98; F175 0.93 5.63 14.37; F181 3.81 0.83 16.49; F183 0.23 4.36 16.41; Al193 3.20 2.26 17.57; F194 1.64 1.77 17.16; F195 4.04 1.78 18.90; F196 4.18 3.31 16.46; Si197 -0.59 4.03 18.40; I198 2.15 4.55 18.70; C199 -1.06 5.73 18.96; H200 -2.13 5.73 19.22; H201 -0.48 6.06 19.83; H202 -0.93 6.46 18.16; C203 -2.01 3.47 17.26; H204 -1.73 2.62 16.64; H205 -2.88 3.17 17.85; H206 -2.28 4.37 16.69; C207 -0.48 2.66 19.65; H208 0.07 2.96 20.54; H209 -1.49 2.35 19.92; H210 0.03 1.79 19.21", "saddle 2": "Al45 0.47 3.89 14.82; F100 -1.26 4.25 14.47; F169 0.74 3.62 13.05; F170 0.04 2.18 14.93; F174 2.18 3.52 15.03; F175 0.87 5.64 14.70; F181 3.81 0.69 16.39; F183 0.02 4.09 16.60; Al193 2.96 1.94 17.46; F194 1.47 1.32 16.68; F195 3.34 1.06 18.81; F196 4.12 3.06 16.39; Si197 -0.99 4.00 18.03; I198 2.49 4.20 18.67; C199 -0.94 5.67 18.78; H200 -1.65 5.68 19.62; H201 0.03 5.96 19.16; H202 -1.30 6.42 18.07; C203 -2.63 3.76 17.20; H204 -2.61 2.88 16.53; H205 -3.40 3.46 17.92; H206 -2.99 4.70 16.77; C207 -0.62 2.48 18.99; H208 0.12 2.63 19.78; H209 -1.56 2.13 19.43; H210 -0.26 1.69 18.33", "the path's end": "Al45 0.60 3.82 14.83; F100 -1.20 4.12 14.68; F169 0.72 3.51 13.07; F170 0.23 2.11 15.14; F174 2.30 3.52 15.05; F175 0.91 5.60 14.56; F181 3.48 0.62 16.48; F183 0.43 4.22 16.63; Al193 2.30 -0.23 17.50; F194 0.95 0.04 16.42; F195 2.77 -1.80 17.50; F196 4.46 3.44 16.39; Si197 0.88 5.12 18.05; I198 1.89 0.89 19.65; C199 2.60 4.64 18.45; H200 2.80 4.91 19.49; H201 2.77 3.57 18.35; H202 3.32 5.16 17.82; C203 0.76 6.89 17.52; H204 -0.23 7.19 17.19; H205 1.02 7.52 18.37; H206 1.56 7.13 16.80; C207 -0.44 4.59 19.21; H208 -0.39 3.52 19.39; H209 -0.33 5.10 20.17; H210 -1.44 4.84 18.83"}, "notes_on_the_results": {"doubts": ["The path's start lies 0.97 eV above the adsorbed complex. No path up to it was converged, so a higher saddle may lie there.", "In the adsorbed complex, from which the barrier counts, the gas is bonded to Al44 and not to the reacting site. It binds there by 1.01 eV in r²SCAN+rVV10, so much of that value may be its release, and not the reaction's own barrier.", "This path leaves the surface 0.56 eV above its lowest form, so its reaction energy, and any rise to its products, overstate what the exchange has to cost."]}, "run_times": ["search for a molecule's low forms with the learned potential OrbMol-v2, 2 runs (14 atoms): 22 to 24 s each on 8 vCPUs (AMD EPYC).", "search for the step's paths with the learned potential PET-MAD and D3(BJ) (210 atoms): 6,687 s on 16 vCPUs (Intel Xeon).", "r²SCAN+rVV10 relaxation, with the learned potential PET-MAD choosing the steps, 16 runs (196 to 210 atoms): 100 to 960 s each on 16 vCPUs (AMD EPYC, AMD EPYC 9755, Intel Xeon, Intel Xeon 6975P-C).", "r²SCAN+rVV10 single point, with a search for lower electronic states, 26 runs (196 to 210 atoms): 100 to 355 s each on 16 vCPUs (AMD EPYC, AMD EPYC 9755, Intel Xeon, Intel Xeon 6975P-C, Intel Xeon Platinum 8488C).", "r²SCAN+rVV10 relaxation of a molecule in the DFT code, with the learned potential PET-MAD choosing the steps, 3 runs (14 atoms): 24 to 38 s each on 8 vCPUs (AMD EPYC, AMD EPYC 9755).", "r²SCAN+rVV10 single point of a molecule in the DFT code, with a search for lower electronic states, 5 runs (14 atoms): 28 to 60 s each on 8 vCPUs (AMD EPYC, AMD EPYC 9755).", "r²SCAN+rVV10 search for saddles and their ends in the DFT code, with the learned potential PET-MAD choosing the steps (210 atoms): 12,604 s on 16 vCPUs (AMD EPYC).", "rev-vdW-DF2 single point of a molecule in the DFT code, with a search for lower electronic states, 4 runs (14 atoms): 31 to 38 s each on 8 vCPUs (AMD EPYC, AMD EPYC 9755).", "RPBE single point of a molecule in the DFT code, with a search for lower electronic states, 4 runs (14 atoms): 15 to 21 s each on 8 vCPUs (AMD EPYC, AMD EPYC 9755).", "HSE06-D3(BJ) single point of a molecule in the DFT code, with a search for lower electronic states, 3 runs (14 atoms): 38 to 43 s each on 8 vCPUs (AMD EPYC, AMD EPYC 9755).", "ωB97M-V single point of a molecule in the DFT code, with a search for lower electronic states, 2 runs (14 atoms): 117 to 176 s each on 8 vCPUs (AMD EPYC, AMD EPYC 9755).", "rev-vdW-DF2 single point, with a search for lower electronic states, 3 runs (196 atoms): 68 to 110 s each on 16 vCPUs (AMD EPYC).", "RPBE single point, with a search for lower electronic states, 3 runs (196 atoms): 53 to 93 s each on 16 vCPUs (AMD EPYC, Intel Xeon).", "HSE06-D3(BJ) single point, with a search for lower electronic states, 3 runs (196 atoms): 17 to 19 s each on one H200.", "ωB97M-V single point, with a search for lower electronic states (196 atoms): 44 s on one H100.", "rev-vdW-DF2 single points on 5 structures in the DFT code, with a search for lower electronic states (210 atoms): 979 s on 16 vCPUs (AMD EPYC 9755).", "RPBE single points on 5 structures in the DFT code, with a search for lower electronic states (210 atoms): 695 s on 16 vCPUs (AMD EPYC 9755).", "HSE06-D3(BJ) single points on 5 structures in the DFT code, with a search for lower electronic states (210 atoms): 142 s on one H100.", "ωB97M-V single points on 5 structures in the DFT code, with a search for lower electronic states (210 atoms): 282 s on one H100.", "r²SCAN+rVV10 force constants by finite differences in the DFT code, 10 runs (196 to 210 atoms): 1,702 to 5,150 s each on 16 vCPUs (AMD EPYC, AMD EPYC 9755, Intel Xeon 6975P-C, Intel Xeon Platinum 8259CL).", "r²SCAN+rVV10 force constants by finite differences in the DFT code, 2 runs (14 atoms): 149 to 266 s each on 8 vCPUs (AMD EPYC, AMD EPYC 9755).", "search for bound states with the learned potential PET-MAD and D3(BJ), 2 runs (210 atoms): 518 to 848 s each on 16 vCPUs (AMD EPYC, AMD EPYC 9755).", "r²SCAN+rVV10 search for a saddle and its ends in the DFT code, with the learned potential PET-MAD choosing the steps, 2 runs (210 atoms): 1,047 to 1,338 s each on 16 vCPUs (AMD EPYC, Intel Xeon).", "rev-vdW-DF2 single points on 4 structures in the DFT code, with a search for lower electronic states (210 atoms): 916 s on 16 vCPUs (AMD EPYC 9755).", "RPBE single points on 4 structures in the DFT code, with a search for lower electronic states (210 atoms): 491 s on 16 vCPUs (AMD EPYC 9755).", "HSE06-D3(BJ) single points on 4 structures in the DFT code, with a search for lower electronic states (210 atoms): 83 s on one H100.", "ωB97M-V single points on 4 structures in the DFT code, with a search for lower electronic states (210 atoms): 218 s on one H100.", "ωB97M-V single point, with a search for lower electronic states, 2 runs (196 atoms): 51 to 52 s each on one H200.", "search for low forms with the learned potential PET-MAD and D3(BJ) (196 atoms): 2,255 s on 16 vCPUs (Intel Xeon).", "r²SCAN+rVV10 relaxation of a molecule in the DFT code, with the learned potential OrbMol-v2 choosing the steps, 2 runs (14 atoms): 19 to 37 s each on 16 vCPUs (AMD EPYC).", "HSE06-D3(BJ) single point of a molecule in the DFT code, with a search for lower electronic states (14 atoms): 11 s on one H100.", "ωB97M-V single point of a molecule in the DFT code, with a search for lower electronic states (14 atoms): 19 s on one H100.", "a run of the DFT code that needed more memory (14 atoms): 55 s on 8 vCPUs (AMD EPYC).", "ωB97M-V single point of a molecule in the DFT code, with a search for lower electronic states (14 atoms): 18 s on one H200."]}